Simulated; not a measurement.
{"material": "amorphous Hf₉₃Zr₇ oxide", "nominal_atomic_percent": {"Hf": 31.0, "O": 66.67, "Zr": 2.33}, "how_its_cells_were_made": "The learned potential PET-MAD-S 1.6 cooled 6 melts of about 100 atoms (starting temperature 4200 to 4500 K) at 93 to 290 K/ps, with its pressure corrected to DFT's, to 45% of their starting temperature, and then to 300 K in a few ps. VASP, in r²SCAN+rVV10 without spin, then relaxed each glass's atoms and volume at 0 K. Springs kept the hot anions from pairing. So fast a quench leaves more disorder than a real glass has, and the composition may really crystallise or unmix.", "cell": "Number 2 of 6. One cell's values scatter about the glass's.", "atoms_in_the_cell": {"Hf": 31, "O": 68, "Zr": 3}, "structure": {"method": "A learned potential's quench, last relaxed in r²SCAN+rVV10 by our DFT code.", "cubic_cell_side_angstrom": 10.861, "positions_angstrom": {"Hf": [[4.54, 10.7, 5.87], [8.69, 5.68, 7.14], [6.25, 2.91, 1.56], [6.46, 7.48, 9.55], [1.74, 1.95, 6.91], [9.26, 2.49, 6.55], [0.56, 1.19, 3.66], [3.6, 3.01, 4.03], [4.19, 7.36, 6.27], [7.63, 0.87, 4.25], [6.5, 9.29, 1.59], [7.01, 7.98, 4.61], [9.07, 1.09, 1.28], [9.16, 9.1, 10.36], [4.34, 9.95, 9.2], [2.52, 8.98, 3.44], [10.18, 6.73, 2.91], [2.17, 5.86, 3.23], [0.18, 0.72, 9.65], [0.07, 4.24, 8.68], [1.45, 5.72, 6.22], [5.07, 6.12, 2.03], [1.46, 8.98, 7.88], [3.42, 2.78, 9.82], [7.69, 10.48, 7.49], [9.87, 9.56, 5.02], [0.56, 3.46, 0.81], [1.28, 8.4, 0.46], [3.34, 6.56, 9.53], [6.75, 4.61, 4.84], [4.84, 3.99, 7.36]], "O": [[5.14, 10.65, 1.61], [2.27, 1.89, 2.83], [6.72, 4.74, 6.99], [9.33, 10.73, 8.95], [10.82, 2.2, 8.09], [7.69, 1.93, 2.57], [5.6, 2.96, 9.01], [1.65, 3.92, 9.94], [2.77, 8.74, 9.73], [6.35, 7.54, 2.65], [5.07, 3.51, 5.35], [7.73, 8.9, 8.84], [10.25, 4.78, 10.59], [3.89, 10.16, 4.08], [3.61, 7.32, 2.58], [0.27, 8.93, 9.53], [7.84, 1.66, 7.81], [8.0, 6.27, 9.04], [7.32, 1.69, 0.17], [8.81, 5.54, 2.21], [5.5, 8.82, 5.68], [3.37, 9.46, 7.11], [1.09, 7.7, 2.5], [2.05, 6.63, 0.13], [7.05, 9.88, 3.52], [9.81, 4.33, 6.16], [0.79, 4.98, 2.11], [0.35, 6.18, 4.53], [8.16, 8.96, 6.09], [10.52, 2.28, 2.22], [5.54, 6.42, 4.92], [5.6, 9.13, 10.46], [2.23, 7.07, 7.73], [0.25, 1.96, 5.43], [7.2, 4.32, 0.2], [3.5, 2.36, 7.8], [9.93, 2.21, 10.6], [0.16, 8.86, 6.44], [6.29, 4.56, 2.83], [3.88, 4.71, 9.1], [7.87, 2.85, 5.05], [9.54, 0.26, 3.4], [10.68, 6.03, 7.75], [4.88, 7.48, 8.29], [1.5, 3.97, 7.21], [8.13, 10.16, 0.89], [6.31, 0.64, 5.68], [5.68, 10.54, 7.87], [4.42, 2.79, 0.67], [2.59, 7.38, 4.98], [3.69, 5.46, 6.61], [3.87, 0.69, 10.16], [5.01, 6.49, 0.04], [4.96, 2.01, 2.95], [3.7, 4.67, 2.62], [3.06, 1.45, 5.42], [2.25, 4.44, 4.71], [8.05, 6.21, 5.26], [7.64, 7.69, 0.36], [10.15, 7.6, 0.68], [8.9, 3.93, 8.37], [0.94, 10.11, 4.17], [10.54, 10.55, 0.51], [8.99, 0.43, 5.87], [1.53, 0.24, 8.12], [9.15, 8.18, 3.77], [1.76, 1.74, 0.1], [2.38, 9.86, 1.58]], "Zr": [[8.62, 5.79, 0.29], [3.56, 0.87, 1.44], [7.47, 2.85, 9.43]]}}, "density": {"method": "The volume that VASP's r²SCAN+rVV10 gave after the learned potential's quench.", "known_error": "It was 4% from the measured density (root mean square) in 45 oxide glasses and dense films.", "g_per_cm3": 8.94}, "thermal_conductivity": {"method": "Calculated by the harmonic theory of Allen and Feldman, in r²SCAN+rVV10 without spin, by our plane-wave PAW DFT code. That relaxed the cell's atoms again at its volume, to 0.003 eV/Å, and found its force constants by perturbation theory, at 500 eV and Γ. They were interpolated to 4×4×4 wavevectors, with the long-ranged forces of the Born charges. A mode's diffusivity sums its couplings to the others by the heat flux, and we gave that sum's delta function a Gaussian's standard deviation of 1.1 meV, which is four spacings of the lower half of the modes. The modes have Bose–Einstein statistics, and the structure is frozen at every temperature. Anharmonicity, the long free paths of sound waves, any electrons' heat and a film's interfaces are left out.", "known_error": "It usually reads low, and it failed its check on films. For about 55 bulk oxide glasses at room temperature, it gave a median 0.8 of the measured value, and 0.65 to 1.1 for eight in ten. About a quarter of those were measured as diffusivities, which we multiplied by our own heat capacities. For 19 oxide and nitride films the median was 0.8 too, but that range was 0.5 to 1.6, and it predicted the changes between one laboratory's films no better than assuming none. In–Zn and In–Ga–Zn oxides read 0.45 to 0.75, and no oxide of Hf or Zr could be checked. Other temperatures are nearly unchecked, and the cold values can be much lower still, as Si₃N₄'s was at 100 K.", "at_300_k_w_per_m_k": 0.839, "along_x_y_and_z_at_300_k_w_per_m_k": [0.852, 0.796, 0.87], "by_temperature_w_per_m_k": {"100 K": 0.419, "150 K": 0.575, "200 K": 0.693, "250 K": 0.778, "300 K": 0.839, "400 K": 0.916, "500 K": 0.959, "600 K": 0.985}}, "dielectric_response": {"method": "Perturbation theory in r²SCAN+rVV10 by our DFT code, on a shifted 2×2×2 mesh, with the ions' part from the harmonic modes at Γ. One soft mode can dominate that part in a cell.", "known_error": "These weren't themselves checked against measurements. In 356 oxide cells both constants were a median 2% above those of a method in VASP, whose static constant erred by about 25% against measured oxides. That one was 1.6 to 1.8 times too high for five of nine films with much La or Zr, and only 0.4 to 0.6 of the four highest measured constants, those of Nb₂O₅, SrTa₂O₆, LaLuO₃ and a bismuth borate.", "electronic_dielectric_constant": 4.36, "static_dielectric_constant": 20.3, "mean_born_charges_e": {"Hf": 5.01, "O": -2.51, "Zr": 5.16}}, "notes_on_the_results": {"remarks": ["1 of the 6 melts showed Bragg peaks at first, and ended amorphous only when cooled again, faster."]}, "run_times": ["r²SCAN+rVV10 relaxation, perturbation theory with a field and Allen–Feldman sums in our DFT code (102 atoms): 959 s on 16 vCPUs (AMD EPYC)."]}